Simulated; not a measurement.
{"formula": "LaSb3Te6", "space_group": "P2_1/m", "property": "point defect", "of": {"defect": "interstitial Te"}, "method": {"name": "HSE06 supercell at one k-point, with the atoms held where r²SCAN+rVV10 left them after a search in PBEsol, and corrected for its size", "program": "VASP 6.6.1, with our DFT code for the band gap and the permittivities, and pydefect 0.10.1 for the correction"}, "notes": ["Charges from +2 to −2 were calculated, in a supercell of 60 atoms whose images lie 12.9 Å apart. There, at one mean-value k-point, away from Γ, VASP relaxed 17 defect structures with PBEsol, and then, with r²SCAN+rVV10, the best at each charge that the defect held. A relaxation stops, often at its first step in the second functional, once it is predicted to gain under 4 meV more in the first or 8 meV in the second, and that gain is counted. One that runs out of steps may have up to 50 meV left. The size correction (after Kumagai and Oba) uses a static permittivity of 23 to 55 by axis.", "Only its likeliest places were calculated, so a lower one may have been missed. Only the nearest neighbours are listed, so longer bonds may be left out.", "The remaining notes are on the crystal's structure and ground state.", "Without spin–orbit coupling, a narrow gap in r²SCAN+rVV10 of a compound of Sb, Te, Hg or Tl can be too wide as well as too narrow.", "With spin–orbit coupling a gap in r²SCAN+rVV10 is usually too narrow, so it needn't be nearer the real one than the gap without."], "caution": "Some of these results are doubtful; see the notes after them.", "structure": {"cell": {"a": 13.04, "b": 4.298, "c": 13.028, "beta": 109.71}, "sites": [["La", "2e", 0.1941, 0.25, 0.0425], ["Sb", "2e", 0.3466, 0.25, 0.4537], ["Sb", "2e", 0.6073, 0.25, 0.1432], ["Sb", "2e", 0.9508, 0.25, 0.6917], ["Te", "2e", 0.1286, 0.25, 0.476], ["Te", "2e", 0.2346, 0.25, 0.798], ["Te", "2e", 0.5659, 0.25, 0.3867], ["Te", "2e", 0.6013, 0.25, 0.9208], ["Te", "2e", 0.756, 0.25, 0.7456], ["Te", "2e", 0.9743, 0.25, 0.1141]], "relaxed_in": "r²SCAN+rVV10", "starting_structure": "a guess, made by putting other elements into a known structure and scaling its cell"}, "values": {"host_band_gap_eV": 0.83, "stable_charges": [2, 0], "further_charges_may_be_stable": true, "transition_levels": [{"charges": "+2/0", "above_valence_band_eV": 0.1, "below_conduction_band_eV": 0.73}]}, "ground_state": {"method": "r²SCAN+rVV10", "program": "our DFT code", "energy_above_hull_meV_per_atom": 33, "magnetic_order": "none"}, "notes_on_the_results": {"notes": ["VASP then ran HSE06 on five of the defect's structures and on the perfect cell, with the atoms held. Those are the states that were stable in r²SCAN or might become so, and the hybrid hasn't tested any other charge. The valence-band top is the perfect cell's highest level, moved by r²SCAN's step from its k-point to the true top, and the gap of 0.8 eV is HSE06's by our DFT code. These values leave out spin–orbit coupling, which narrows the ground state's gap by 0.18 eV.", "As the Fermi level rises through the gap, the defect's charge goes from +2 to 0. (+2/0) lies 0.10 eV above the valence-band top and 0.73 eV below the conduction-band bottom. It takes more than one electron at once, but there the charge +1 lies 0.04 eV higher, so near that a negative U isn't shown. No negative state was found to be stable in the gap (though the crossing (0/−2) lies only 0.01 eV inside the conduction band).", "Counting from the valence-band top, the study from r²SCAN+rVV10's energies, in the same gap, has (+2/0) at 0.12 eV.", "At a charge of 0, it has 2 Te at 2.80 to 3.22 Å and 1 Sb at 2.89 Å, and one Te atom has moved 1.4 Å away from it. At a charge of +2, it has 4 Te at 2.94 to 3.08 Å.", "That near the valence-band top, and at so high a charge, (+2/0) may not lie in the gap at all, given the error of the correction for the cell's size.", "The remaining notes are on the crystal's structure and ground state.", "The ground state's band edges weren't searched for again with spin–orbit coupling, so its gap with that may be too wide."], "on_the_method": {"known_error": "This sort of defect wasn't checked systematically, but donors' levels deeper than 0.1 eV were 0.3 eV from measured ones on average, and anion vacancies' 0.5 eV."}}, "run_times": {"this_property": ["Our DFT code, r²SCAN single point (20 atoms, 18 k-points): 24 s on 4 vCPUs (AMD EPYC).", "Our DFT code, r²SCAN single point (20 atoms, 56 k-points): 14 s on 16 vCPUs (AMD EPYC).", "Our DFT code, r²SCAN single point with band energies, 5 runs (20 atoms): from 13 s (36 k-points, bands at 4 k-points) to 44 s (40 k-points, bands at 86 k-points) on 16 vCPUs, summing to 2.1 min.", "Our DFT code, HSE06 single point with band energies (20 atoms, 18 k-points, bands at 3 k-points): 3.8 min on 32 vCPUs (Intel Xeon).", "Our DFT code, r²SCAN DFPT Γ-point phonons, permittivity and Born charges with their ground state (20 atoms, 56 k-points, 312-point k-mesh for the density and further k-points of its own for the field's response): 5.5 min on 32 vCPUs (AMD EPYC).", "pydefect, finite-size charge corrections, 19 runs: 2 to 3 s each on 4 vCPUs (AMD EPYC), summing to 45 s.", "Its runs, timed or not, include those on the perfect crystal, and the semilocal search for the defect's structures."]}}